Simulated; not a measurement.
{"formula": "BaMn2PN", "space_group": "Cmcm", "property": "refractive index and optical absorption", "method": {"name": "r²SCAN by independent particles, moved to HSE06's gap, without excitons, local fields, phonons or spin–orbit coupling", "program": "dft", "known_error": "We have no test on magnets, and in our tests on 54 other crystals with direct gaps over 1.2 eV, it missed the refractive index measured below the gap by 3% on average."}, "notes": ["HSE06 can hold up moments and open a false gap in a compound that is really a metal, as many with one d electron or a mixed valence are.", "The onsets share the error of HSE06's gap. In our tests on 44 magnetic insulators of 3d metals, HSE06 missed the measured gap, mostly an edge of absorption, by 0.7 eV on average, and was usually too wide.", "Coordinates of k are in the reciprocal axes of the conventional cell.", "The remaining notes are on the crystal's structure and ground state.", "r²SCAN can choose the wrong magnetic order, or give one to a crystal that really has none."], "caution": "Some of these results are doubtful; see the notes after them.", "values": {"refractive_index_at_long_wavelengths": 3.18, "electronic_permittivity": 10.1, "refractive_index_at_589_nm": 3.58, "refractive_index_at_589_nm_by_polarisation": {"along a": 3.85, "along b": 3.35, "along c": 3.61}, "birefringence_at_long_wavelengths": 0.457, "birefringence_at_589_nm": 0.501, "abbe_number": null, "onset_of_direct_absorption_at_1_per_μm_eV": 1.19, "onset_above_band_gap_eV": 0.09, "onset_of_direct_absorption_at_10_per_μm_eV": 1.85, "direct_absorption_at_589_nm_per_μm": 25, "efficiency_of_an_ideal_solar_cell_0.5_μm_thick_by_direct_absorption_percent": 29.3}, "structure": {"cell": {"a": 5.493, "b": 12.582, "c": 5.423}, "sites": [["Ba", "4c", 0, 0.2471, 0.25], ["Mn", "8e", 0.2676, 0, 0], ["P", "4c", 0, 0.8856, 0.25], ["N", "4c", 0, 0.5633, 0.25]], "relaxed_in": "r²SCAN", "starting_structure": "a calculated one from the Alexandria database"}, "ground_state": {"method": "r²SCAN", "program": "dft", "energy_above_hull_meV_per_atom": 24, "magnetic_order": "antiferromagnetic"}, "notes_on_the_results": {"notes": ["Every transition is moved up by 0.82 eV, which makes the least direct gap 1.18 eV, as in HSE06. The band gap in HSE06 is 1.10 eV, and without phonons nothing is absorbed between the two.", "The transition across r²SCAN's least direct gap, at a point near k = (0, 0.78, 0), is weak: its Kane energy 2|p|²/m is 0.10 eV, as a mean over polarisations (0.16 along a, 0.00 along b and 0.14 along c). The first transition at that point whose mean Kane energy is 1 eV or more lies 0.66 eV higher.", "Some polarisation reaches 1 per μm at 1.18 eV, and at 1.39 eV all of them do, a spread of 0.21 eV. By axis, it is first reached at 1.18 eV along a, 1.39 eV along b and 1.18 eV along c.", "Up to 8 eV, the mean ε₂, smoothed by 0.1 eV, has peaks of 8.0 at 2.1 eV and 11 at 3.5 eV.", "Light of 589 nm lies above the direct gap, so the index there is the real part of a complex one, which we haven't tested and which can change fast with the wavelength. The mean index doesn't rise from 656 nm to 486, where it is 4.01 and 3.26, so it has no Abbe number.", "Sunlight (AM1.5G) offers 44.1 mA/cm² above the band gap of 1.10 eV, of which a film 500 nm thick on a mirror, with no reflection at its front, absorbs 39.4 by direct transitions. With only the radiative loss of a perfect absorber with that gap, a film's efficiency would be 29.3%. That is as uncertain as the absorption near the edge.", "The shift exceeds the gap that it corrects, so the strength of the absorption near the edge is uncertain. Where that absorption is strong, the index is uncertain too, even at long wavelengths. In a magnet one shift for all transitions is crude, and those within an ion's own shell, which colour many such crystals, are missing.", "The remaining notes are on the crystal's structure and ground state.", "Without a U, the gap in r²SCAN of a compound with moments on an open d shell can be several times too narrow."]}, "run_times": {"this_property": ["HSE06 single point with band energies (10 atoms, 36 k-points, bands at 7 k-points, spin-polarised): 29 s on 16 vCPUs (AMD EPYC).", "r²SCAN single point with independent-particle optics (10 atoms, 200 k-points, 100-point k-mesh for the optics, 118 bands, k·p interpolation between the k-points, spin-polarised): 2.3 min on 4 vCPUs (AMD EPYC).", "r²SCAN single point with independent-particle optics (10 atoms, 200 k-points, 1 k-point for the optics, 43 empty bands, spin-polarised): 84 s on 4 vCPUs (AMD EPYC).", "Together these used 22 vCPU-minutes."]}}